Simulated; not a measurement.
{"formula": "ScInF6", "space_group": "R-3", "property": "Seebeck coefficient against doping and temperature", "of": {"carriers": "holes"}, "method": {"name": "Boltzmann equation at a constant relaxation time, on r²SCAN's bands with spin–orbit coupling", "program": "The DFT code and BoltzTraP2 26.3.1", "known_error": "In our only tests with gaps over 1 eV in r²SCAN, on three oxides and TiCoSb, whose gaps reach 2.2 eV, it fell short of all 14 measured coefficients, typically by a third."}, "notes": ["BoltzTraP2 interpolated the bands from 91 k-points that symmetry leaves distinct, and misses further points near the edges by about 1 meV.", "Each mass is that of one parabolic band with as many holes and the same conductivity or Seebeck coefficient.", "The values without an axis are for grains of all orientations side by side.", "While one sign of carrier conducts, the coefficient depends on how the relaxation time changes with energy, and not on its length. The second set of values has scattering in proportion to the density of states, which in doped crystals missed measurements by more, nearly always falling short, and sometimes had the wrong sign.", "Doping only moves the Fermi level in the static crystal's bands, which is crude at 10²¹ per cm³. Phonon drag and polarons are left out, and whether the crystal can be so doped or so heated isn't calculated.", "The remaining notes are on the crystal's structure and ground state.", "The gap of a halide in r²SCAN is typically 25 to 35% too narrow, by our tests."], "caution": "Some of these results are doubtful; see the notes after them.", "structure": {"cell": {"a": 5.452, "c": 14.249}, "sites": [["Sc", "3a", 0, 0, 0], ["In", "3b", 0, 0, 0.5], ["F", "18f", 0.0052, 0.4027, 0.7487]], "relaxed_in": "r²SCAN", "starting_structure": "a calculated one, made by putting other elements into a structure from the Materials Project or the Crystallography Open Database and relaxing it with the learned potential PET-OMat"}, "values": {"net_doping_per_cm3": [1e+18, 1e+19, 1e+20, 1e+21], "seebeck_coefficient_microvolt_per_K": {"300 K": [831, 633, 435, 240], "600 K": [885, 686, 488, 289], "900 K": [926, 728, 529, 331]}, "seebeck_coefficient_with_scattering_by_density_of_states_microvolt_per_K": {"300 K": [764, 566, 370, 185], "600 K": [848, 650, 451, 254], "900 K": [897, 699, 501, 303]}, "seebeck_coefficient_by_axis_microvolt_per_K": {"a": {"300 K": [844, 645, 447, 251], "600 K": [890, 692, 494, 295], "900 K": [928, 730, 532, 334]}, "c": {"300 K": [816, 618, 420, 226], "600 K": [876, 678, 480, 281], "900 K": [921, 723, 525, 327]}}, "conductivity_over_relaxation_time_1e18_per_ohm_m_s": {"300 K": [0.0031, 0.031, 0.31, 3.0], "600 K": [0.0021, 0.021, 0.21, 2.0], "900 K": [0.0015, 0.015, 0.15, 1.4]}, "conductivity_over_relaxation_time_by_axis_1e18_per_ohm_m_s": {"a": {"300 K": [0.0026, 0.026, 0.26, 2.6], "600 K": [0.0019, 0.019, 0.19, 1.8], "900 K": [0.0013, 0.013, 0.13, 1.3]}, "c": {"300 K": [0.0041, 0.041, 0.41, 3.9], "600 K": [0.0025, 0.025, 0.25, 2.4], "900 K": [0.0017, 0.017, 0.17, 1.7]}}, "fermi_level_below_the_valence_band_top_eV": {"300 K": [-0.18, -0.12, -0.06, 0.0], "600 K": [-0.43, -0.31, -0.19, -0.07], "900 K": [-0.7, -0.52, -0.34, -0.16]}, "conductivity_mass_in_electron_masses": {"300 K": [9.2, 9.2, 9.2, 9.3], "600 K": [13, 13, 13, 14], "900 K": [19, 19, 19, 20]}, "seebeck_mass_in_electron_masses": {"300 K": [14, 14, 14, 13], "600 K": [10, 10, 10, 10], "900 K": [9.5, 9.5, 9.5, 9.4]}, "highest_power_factor_over_relaxation_time_1e10_W_per_m_K2_s": {"300 K": 18, "600 K": 17, "900 K": 16}, "doping_at_that_power_factor_per_cm3": {"300 K": 1e+21, "600 K": 1e+21, "900 K": 1e+21}, "seebeck_coefficient_at_that_power_factor_microvolt_per_K": {"300 K": 240, "600 K": 289, "900 K": 331}, "gap_of_these_bands_eV": 6.9}, "ground_state": {"method": "r²SCAN", "program": "dft", "energy_above_hull_meV_per_atom": 1, "magnetic_order": "none"}, "notes_on_the_results": {"notes": ["The holes are so heavy that they may hop rather than move in bands, which the calculation assumes.", "The bands have a gap of 6.90 eV, against a gap of 6.91 eV without spin–orbit coupling.", "Within 0.3 eV of their top, the valence bands have maxima at Γ (one valley), at Γ (one valley, 0.02 eV lower), at a point near k = (0.29, 0.27, 0.05) (2 valleys, 0.21 eV lower), at the zone-boundary point k = (0.5, 0, 0.5) (3 valleys, 0.22 eV lower) and further off at other points. Here k is in the reciprocal axes of the conventional cell. Valleys with a barrier of under 15 meV between them count as one.", "The highest power factor is sought among the dopings of 10¹⁷ to 10²¹ per cm³ that give the coefficient the carriers' own sign, and leave the Fermi level within 0.5 eV of the gap. At 300, 600 and 900 K it is still rising at one of those limits."]}, "run_times": {"this_property": ["r²SCAN+SOC single point with band energies, 2 runs (8 atoms, 98 k-points): 7 s (bands at 60 k-points) and 8 s (bands at 52 k-points) on 16 vCPUs (AMD EPYC).", "r²SCAN+SOC single point with band energies (8 atoms, 98 k-points, bands at 3 k-points): 6 s on 4 vCPUs (AMD EPYC).", "BoltzTraP2, band interpolation and Boltzmann transport (8 atoms, 16 bands, 91 irreducible k-points): 15 s on 4 vCPUs (AMD EPYC).", "BoltzTraP2, band interpolation and search for valleys (8 atoms, 16 bands, 91 irreducible k-points): 4 s on 4 vCPUs (AMD EPYC).", "Together these used 5.7 vCPU-minutes."]}}